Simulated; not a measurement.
{"material": "amorphous Sc₀.₅Ti₀.₅O₁.₀₇N₀.₄₆ on In₂AsP", "family": "amorphous insulators on silicon, germanium and other cubic channels", "design": {"channel": "In2AsP", "host": "Ti", "guest": "Sc", "share": 0.5, "nitrogen": 0.3}, "what": "one periodic stack of amorphous Sc₀.₅Ti₀.₅O₁.₀₇N₀.₄₆ and In₂AsP(001), with two interfaces", "formula": "In48Sc31Ti31As20N31O74P20", "method": "A stack is periodic, with two abrupt interfaces on In₂AsP(001), and has no native oxide, interlayer, hydrogen or fixed charge. Both of the channel's faces end in In. The insulator has just enough extra anions to take the electrons of the faces' cut bonds. The channel is an unstrained, ordered cell of eight atoms, and not a random alloy. The insulator was melted and quenched between the faces by the learned potential PET-MAD, with every mass set to 25 u, under restraints that keep the channel whole, its back bonds free of anions, the anions apart and the film unpolarised. Then r²SCAN relaxed it for up to about eight steps at one k-point, with the channel's inner planes held, and lined up the two sides by the potentials at their atoms. The insulator's edges are medians over 6 cells of the glass alone, which PET-MAD quenched and r²SCAN relaxed. They are from PBE0 with 1/ε∞ of exact exchange, in one snapshot of PET-MAD's zero-point and 300 K vibrations. The channel's edges are HSE06's at r²SCAN's lattice, with the valence edge raised as spin–orbit coupling raises r²SCAN's. The code is our DFT code, but for the channel's lattice and spin–orbit shift and the glass's ε∞, which are VASP's.", "check_against_measurements": {"summary": "This method failed its check, against internal photoemission from one group on 12 channels and photoemission from seven groups on silicon. Between channels, a change in the insulator's conduction edge over the channel's valence edge was 0.68 eV off (root mean square), where 0.5 was allowed and predicting no change gives 0.70. A change of insulator was 0.69 eV off for electrons, against 0.64, and 0.87 for holes, against 0.92. Without silica, both were about twice as far off as predicting no change. Against internal photoemission, the conduction edges of insulators other than silica lay 0.5 eV too low on silicon, on average, and 0.5 eV too high on germanium. Barriers for holes were 0.7 eV too high on average, and Al₂O₃'s and HfO₂'s on silicon 0.9 to 2.3 eV too high. Nine of the alloy channels weren't compared, SiGe among them. The channel's gap, which the barrier for electrons subtracts, is unchecked, as are the density, the permittivity and the bonds.", "properties": {}}, "caveats": ["The potential feels no long-range field, and it sets where the ions near the interface end up, and so the interface's dipole. Melting eight pairs again in r²SCAN moved their mean barriers by up to 0.7 eV, and the standard errors leave that out.", "A stack has a gap if r²SCAN gives it over 0.3 eV at its one k-point. The others are averaged in, and the mean is unsound if they are the majority.", "By our own rule, a cell is partly crystallised if its cations' strongest Bragg peak is over half a perfect crystal's. Glassy ones have 0.15 to 0.4 of it, and some lie between.", "The hybrid's gaps of these glasses can miss those of real films by about 2 eV either way. Silica's is 9.9 eV against a measured 8.9 (Afanas'ev and Stesmans, 2000)."], "this_stack": {"electron_barrier_ev": 1.786, "hole_barrier_ev": 1.161, "r2scan_gap_at_one_k_point_ev": 1.455}, "mean_of_all_stacks": {"electron_barrier_ev": 1.579, "hole_barrier_ev": 1.369, "percent_with_a_gap": 90.0}, "partly_crystallised": false, "strongest_bragg_peak_of_the_cations": 0.184, "mean_atom_of_the_channel_faces": {"bonds_to_insulator_anions": 2.062, "bonds_to_insulator_cations": 0.125, "bonds_along_the_face": 0.0, "share_with_under_four_bonds": 0.062}, "largest_force_left_ev_angstrom": 0.124, "quench_ps": 13.8, "structure_from_learned_potential": {"lattice_angstrom": [[12.012, 0.0, 0.0], [0.0, 12.012, 0.0], [0.0, 0.0, 32.42]], "sites_fractional": [["In", 0.0205, 0.997, 0.4595], ["In", 0.2419, 0.2384, 0.4795], ["In", 0.9775, 0.4777, 0.478], ["In", 0.2884, 0.7839, 0.451], ["In", 0.5025, 0.9957, 0.4541], ["In", 0.7737, 0.278, 0.4693], ["In", 0.5529, 0.5516, 0.4656], ["In", 0.7538, 0.7628, 0.4651], ["P", 0.1287, 0.3796, 0.427], ["As", 0.3718, 0.1412, 0.4207], ["P", 0.1355, 0.879, 0.4117], ["As", 0.3907, 0.6202, 0.4168], ["P", 0.6386, 0.3881, 0.4214], ["As", 0.869, 0.1211, 0.421], ["P", 0.6321, 0.8724, 0.4133], ["As", 0.8828, 0.6254, 0.4234], ["In", 0.0076, 0.2525, 0.3759], ["In", 0.2551, 0.0137, 0.369], ["In", 0.0042, 0.7471, 0.3709], ["In", 0.242, 0.4943, 0.3737], ["In", 0.5107, 0.2603, 0.3732], ["In", 0.749, 0.0042, 0.3697], ["In", 0.5082, 0.7506, 0.3683], ["In", 0.7541, 0.5078, 0.3712], ["P", 0.125, 0.125, 0.3242], ["As", 0.375, 0.375, 0.3242], ["P", 0.125, 0.625, 0.3242], ["As", 0.375, 0.875, 0.3242], ["P", 0.625, 0.125, 0.3242], ["As", 0.875, 0.375, 0.3242], ["P", 0.625, 0.625, 0.3242], ["As", 0.875, 0.875, 0.3242], ["In", 0.004, 0.0, 0.2779], ["In", 0.246, 0.25, 0.2779], ["In", 0.004, 0.5, 0.2779], ["In", 0.246, 0.75, 0.2779], ["In", 0.504, 0.0, 0.2779], ["In", 0.746, 0.25, 0.2779], ["In", 0.504, 0.5, 0.2779], ["In", 0.746, 0.75, 0.2779], ["P", 0.125, 0.375, 0.2316], ["As", 0.375, 0.125, 0.2316], ["P", 0.125, 0.875, 0.2316], ["As", 0.375, 0.625, 0.2316], ["P", 0.625, 0.375, 0.2316], ["As", 0.875, 0.125, 0.2316], ["P", 0.625, 0.875, 0.2316], ["As", 0.875, 0.625, 0.2316], ["In", 0.004, 0.25, 0.1853], ["In", 0.246, 0.0, 0.1853], ["In", 0.004, 0.75, 0.1853], ["In", 0.246, 0.5, 0.1853], ["In", 0.504, 0.25, 0.1853], ["In", 0.746, 0.0, 0.1853], ["In", 0.504, 0.75, 0.1853], ["In", 0.746, 0.5, 0.1853], ["P", 0.125, 0.125, 0.1389], ["As", 0.375, 0.375, 0.1389], ["P", 0.125, 0.625, 0.1389], ["As", 0.375, 0.875, 0.1389], ["P", 0.625, 0.125, 0.1389], ["As", 0.875, 0.375, 0.1389], ["P", 0.625, 0.625, 0.1389], ["As", 0.875, 0.875, 0.1389], ["In", 0.9991, 0.0059, 0.0932], ["In", 0.2372, 0.2566, 0.0923], ["In", 0.008, 0.5016, 0.0884], ["In", 0.2397, 0.7499, 0.0902], ["In", 0.4987, 0.0052, 0.0928], ["In", 0.7432, 0.2516, 0.0932], ["In", 0.4955, 0.51, 0.0909], ["In", 0.7453, 0.7469, 0.0911], ["P", 0.1207, 0.3659, 0.0387], ["As", 0.3697, 0.1355, 0.0482], ["P", 0.1155, 0.8843, 0.0459], ["As", 0.3527, 0.6113, 0.0389], ["P", 0.6207, 0.379, 0.0464], ["As", 0.869, 0.1272, 0.0453], ["P", 0.614, 0.871, 0.047], ["As", 0.8765, 0.6321, 0.0386], ["In", 0.9902, 0.2384, 0.9903], ["In", 0.2356, 0.0168, 0.0025], ["In", 0.9795, 0.7962, 0.9925], ["In", 0.2567, 0.4521, 0.9829], ["In", 0.5011, 0.2523, 0.0004], ["In", 0.7172, 0.0154, 0.0039], ["In", 0.4602, 0.7754, 0.0049], ["In", 0.7824, 0.4517, 0.0051], ["Ti", 0.8977, 0.9143, 0.5544], ["N", 0.9026, 0.0622, 0.8092], ["Ti", 0.2962, 0.6346, 0.5433], ["Sc", 0.8958, 0.5344, 0.6836], ["N", 0.9448, 0.8023, 0.7739], ["Sc", 0.7577, 0.3119, 0.7771], ["N", 0.7557, 0.9452, 0.7369], ["Ti", 0.9671, 0.3441, 0.8436], ["O", 0.3836, 0.0019, 0.8022], ["O", 0.2169, 0.0901, 0.8642], ["O", 0.4413, 0.3703, 0.6795], ["Ti", 0.5947, 0.1247, 0.9187], ["Sc", 0.1198, 0.5684, 0.6346], ["Ti", 0.6396, 0.0521, 0.5479], ["O", 0.3221, 0.0452, 0.5532], ["N", 0.3158, 0.5922, 0.771], ["O", 0.8648, 0.5698, 0.7446], ["Ti", 0.207, 0.2285, 0.8394], ["O", 0.5951, 0.7762, 0.6727], ["O", 0.6933, 0.4511, 0.8006], ["N", 0.7064, 0.3645, 0.7192], ["O", 0.8985, 0.9365, 0.6183], ["Sc", 0.1879, 0.6192, 0.7253], ["O", 0.9551, 0.7745, 0.5794], ["Ti", 0.7612, 0.0604, 0.7853], ["O", 0.1748, 0.4034, 0.6215], ["Sc", 0.7792, 0.7008, 0.8852], ["N", 0.5576, 0.5845, 0.628], ["O", 0.9299, 0.2675, 0.5893], ["O", 0.8462, 0.7216, 0.6712], ["O", 0.7492, 0.3293, 0.6377], ["Ti", 0.0705, 0.8912, 0.7482], ["Ti", 0.6558, 0.7866, 0.5449], ["Ti", 0.2513, 0.3816, 0.5689], ["O", 0.3943, 0.3913, 0.7701], ["Ti", 0.1502, 0.0853, 0.6854], ["O", 0.0139, 0.9787, 0.8899], ["Ti", 0.8737, 0.9902, 0.9179], ["N", 0.345, 0.7971, 0.6404], ["O", 0.9288, 0.1472, 0.9327], ["O", 0.2436, 0.563, 0.8548], ["N", 0.8642, 0.3563, 0.9603], ["Ti", 0.162, 0.4358, 0.8813], ["O", 0.3769, 0.3307, 0.5946], ["O", 0.7899, 0.0602, 0.5647], ["Ti", 0.1837, 0.6488, 0.8142], ["Sc", 0.3062, 0.8711, 0.6958], ["Ti", 0.8053, 0.281, 0.6883], ["N", 0.7385, 0.0733, 0.9038], ["Sc", 0.0801, 0.6618, 0.907], ["O", 0.8183, 0.1207, 0.6638], ["O", 0.0183, 0.0608, 0.5646], ["O", 0.559, 0.9154, 0.5576], ["Sc", 0.0782, 0.7473, 0.5357], ["N", 0.8333, 0.1617, 0.7428], ["Sc", 0.9094, 0.1055, 0.6106], ["N", 0.1919, 0.6561, 0.5848], ["O", 0.3629, 0.9184, 0.9756], ["N", 0.1547, 0.4967, 0.9326], ["O", 0.4192, 0.7167, 0.5518], ["O", 0.7355, 0.5388, 0.8989], ["N", 0.9407, 0.3209, 0.7857], ["O", 0.0879, 0.7426, 0.6495], ["N", 0.6311, 0.6745, 0.5043], ["O", 0.7268, 0.5479, 0.6754], ["O", 0.4194, 0.1843, 0.7688], ["O", 0.0648, 0.5474, 0.6936], ["O", 0.7854, 0.6684, 0.8258], ["Ti", 0.4231, 0.8785, 0.9243], ["N", 0.1557, 0.2415, 0.7825], ["Ti", 0.6756, 0.9335, 0.8717], ["Sc", 0.9691, 0.8969, 0.8359], ["Ti", 0.6781, 0.6742, 0.6437], ["N", 0.0724, 0.1579, 0.6454], ["N", 0.0931, 0.5682, 0.778], ["Sc", 0.446, 0.6731, 0.6663], ["Sc", 0.3837, 0.4806, 0.823], ["N", 0.9064, 0.3349, 0.5061], ["O", 0.0953, 0.135, 0.4836], ["O", 0.6953, 0.7225, 0.751], ["O", 0.2017, 0.8811, 0.5695], ["Sc", 0.3875, 0.8849, 0.5472], ["O", 0.5292, 0.4606, 0.5199], ["Sc", 0.4387, 0.3206, 0.898], ["Ti", 0.5387, 0.3234, 0.5428], ["N", 0.7192, 0.7011, 0.5876], ["O", 0.3931, 0.3458, 0.9596], ["O", 0.6157, 0.0649, 0.4952], ["Ti", 0.8389, 0.8028, 0.7319], ["Sc", 0.8808, 0.6136, 0.5727], ["Sc", 0.9374, 0.6309, 0.7972], ["O", 0.8573, 0.9204, 0.9692], ["Ti", 0.9769, 0.1657, 0.7745], ["O", 0.484, 0.7523, 0.9421], ["O", 0.478, 0.1668, 0.8748], ["O", 0.1849, 0.9601, 0.6517], ["O", 0.5447, 0.9645, 0.9041], ["Sc", 0.304, 0.2998, 0.6571], ["O", 0.287, 0.7794, 0.8093], ["Sc", 0.1767, 0.0492, 0.5932], ["Ti", 0.6311, 0.7203, 0.8098], ["O", 0.503, 0.4388, 0.8639], ["Sc", 0.8903, 0.4814, 0.9122], ["N", 0.9436, 0.3585, 0.6909], ["O", 0.9172, 0.6471, 0.9174], ["Sc", 0.0571, 0.4095, 0.7425], ["Ti", 0.282, 0.2823, 0.7518], ["Ti", 0.4018, 0.7173, 0.7799], ["Ti", 0.7921, 0.2475, 0.9171], ["Sc", 0.0193, 0.216, 0.5314], ["Ti", 0.3847, 0.1697, 0.5731], ["Sc", 0.6065, 0.4272, 0.6579], ["N", 0.0876, 0.2729, 0.8731], ["O", 0.3154, 0.8718, 0.8872], ["O", 0.168, 0.7867, 0.7285], ["O", 0.4149, 0.762, 0.7237], ["N", 0.2272, 0.3874, 0.7155], ["O", 0.2166, 0.7089, 0.5027], ["Sc", 0.613, 0.5537, 0.5665], ["Ti", 0.8678, 0.0375, 0.7068], ["Sc", 0.5132, 0.1183, 0.8179], ["O", 0.3084, 0.5781, 0.6822], ["Ti", 0.3602, 0.0547, 0.7485], ["O", 0.2796, 0.1722, 0.7052], ["Ti", 0.2106, 0.7954, 0.6166], ["O", 0.676, 0.2672, 0.5267], ["Ti", 0.389, 0.4755, 0.7204], ["N", 0.8314, 0.336, 0.8722], ["O", 0.2936, 0.4864, 0.5316], ["N", 0.1832, 0.2649, 0.544], ["Sc", 0.0249, 0.3238, 0.6363], ["N", 0.9527, 0.8913, 0.7003], ["O", 0.6635, 0.1856, 0.7983], ["N", 0.5926, 0.1158, 0.9757], ["O", 0.5984, 0.3857, 0.5898], ["N", 0.0127, 0.484, 0.8616], ["O", 0.9866, 0.6078, 0.5236], ["O", 0.3901, 0.8905, 0.4863], ["O", 0.5369, 0.1462, 0.5766], ["O", 0.5145, 0.6228, 0.8089], ["O", 0.031, 0.0693, 0.7279], ["Ti", 0.95, 0.8164, 0.6484], ["N", 0.6382, 0.2832, 0.9132], ["Sc", 0.6692, 0.422, 0.8639], ["O", 0.4488, 0.9744, 0.7155], ["O", 0.094, 0.771, 0.9484], ["O", 0.108, 0.9354, 0.8021], ["Sc", 0.2586, 0.9377, 0.8362], ["O", 0.2976, 0.1521, 0.6215], ["O", 0.0008, 0.8871, 0.5114], ["Sc", 0.0903, 0.1184, 0.9084], ["O", 0.6454, 0.9912, 0.8213], ["O", 0.1355, 0.1263, 0.9676], ["Sc", 0.5803, 0.8536, 0.7277], ["O", 0.5238, 0.5485, 0.7159], ["O", 0.7714, 0.496, 0.5596], ["N", 0.8232, 0.8773, 0.8789], ["O", 0.2258, 0.9856, 0.7336], ["O", 0.0645, 0.7258, 0.8443], ["Sc", 0.6879, 0.5319, 0.7429], ["O", 0.4111, 0.2501, 0.5215], ["N", 0.2971, 0.3459, 0.858], ["O", 0.5361, 0.823, 0.7867], ["N", 0.7773, 0.8632, 0.5223], ["O", 0.9612, 0.5308, 0.62], ["Sc", 0.7775, 0.3395, 0.5727], ["O", 0.6305, 0.7789, 0.8635]]}, "structure_after_r2scan": {"lattice_angstrom": [[12.012, 0.0, 0.0], [0.0, 12.012, 0.0], [0.0, 0.0, 32.42]], "sites_fractional": [["In", 0.021, 0.9933, 0.4601], ["In", 0.2427, 0.2336, 0.4816], ["In", 0.9763, 0.4727, 0.4781], ["In", 0.2885, 0.7825, 0.4517], ["In", 0.5012, 0.9929, 0.4553], ["In", 0.7687, 0.275, 0.4697], ["In", 0.5513, 0.5489, 0.4662], ["In", 0.752, 0.7589, 0.4658], ["P", 0.13, 0.3761, 0.4279], ["As", 0.3712, 0.1387, 0.4214], ["P", 0.1358, 0.8771, 0.4117], ["As", 0.3894, 0.6184, 0.4172], ["P", 0.6369, 0.3874, 0.4212], ["As", 0.8681, 0.1181, 0.4221], ["P", 0.6308, 0.8703, 0.414], ["As", 0.8829, 0.6232, 0.4238], ["In", 0.007, 0.2508, 0.3773], ["In", 0.255, 0.0129, 0.3695], ["In", 0.0031, 0.7458, 0.3714], ["In", 0.2405, 0.4933, 0.3744], ["In", 0.5091, 0.2584, 0.3739], ["In", 0.7477, 0.0029, 0.3703], ["In", 0.5066, 0.7487, 0.369], ["In", 0.7534, 0.5073, 0.3716], ["P", 0.125, 0.125, 0.3242], ["As", 0.375, 0.375, 0.3242], ["P", 0.125, 0.625, 0.3242], ["As", 0.375, 0.875, 0.3242], ["P", 0.625, 0.125, 0.3242], ["As", 0.875, 0.375, 0.3242], ["P", 0.625, 0.625, 0.3242], ["As", 0.875, 0.875, 0.3242], ["In", 0.004, 0.0, 0.2779], ["In", 0.246, 0.25, 0.2779], ["In", 0.004, 0.5, 0.2779], ["In", 0.246, 0.75, 0.2779], ["In", 0.504, 0.0, 0.2779], ["In", 0.746, 0.25, 0.2779], ["In", 0.504, 0.5, 0.2779], ["In", 0.746, 0.75, 0.2779], ["P", 0.125, 0.375, 0.2316], ["As", 0.375, 0.125, 0.2316], ["P", 0.125, 0.875, 0.2316], ["As", 0.375, 0.625, 0.2316], ["P", 0.625, 0.375, 0.2316], ["As", 0.875, 0.125, 0.2316], ["P", 0.625, 0.875, 0.2316], ["As", 0.875, 0.625, 0.2316], ["In", 0.004, 0.25, 0.1853], ["In", 0.246, 0.0, 0.1853], ["In", 0.004, 0.75, 0.1853], ["In", 0.246, 0.5, 0.1853], ["In", 0.504, 0.25, 0.1853], ["In", 0.746, 0.0, 0.1853], ["In", 0.504, 0.75, 0.1853], ["In", 0.746, 0.5, 0.1853], ["P", 0.125, 0.125, 0.1389], ["As", 0.375, 0.375, 0.1389], ["P", 0.125, 0.625, 0.1389], ["As", 0.375, 0.875, 0.1389], ["P", 0.625, 0.125, 0.1389], ["As", 0.875, 0.375, 0.1389], ["P", 0.625, 0.625, 0.1389], ["As", 0.875, 0.875, 0.1389], ["In", 0.0003, 0.0046, 0.0927], ["In", 0.2387, 0.2547, 0.0917], ["In", 0.0084, 0.5011, 0.0875], ["In", 0.2409, 0.7482, 0.0899], ["In", 0.5012, 0.0026, 0.0925], ["In", 0.7448, 0.2501, 0.0928], ["In", 0.4964, 0.5092, 0.0907], ["In", 0.7478, 0.7443, 0.0907], ["P", 0.1221, 0.364, 0.0383], ["As", 0.3706, 0.131, 0.0481], ["P", 0.1155, 0.8804, 0.0456], ["As", 0.353, 0.6088, 0.0386], ["P", 0.6207, 0.3763, 0.0463], ["As", 0.8705, 0.126, 0.0448], ["P", 0.6163, 0.8688, 0.0466], ["As", 0.8761, 0.629, 0.0372], ["In", 0.9927, 0.235, 0.9893], ["In", 0.2373, 0.0113, 0.0023], ["In", 0.9808, 0.7912, 0.9916], ["In", 0.2605, 0.4478, 0.9826], ["In", 0.5028, 0.2474, 0.0002], ["In", 0.7206, 0.0122, 0.0033], ["In", 0.4615, 0.773, 0.005], ["In", 0.7817, 0.4466, 0.0037], ["Ti", 0.8986, 0.9102, 0.555], ["N", 0.9062, 0.0582, 0.8095], ["Ti", 0.2931, 0.6265, 0.5421], ["Sc", 0.897, 0.5304, 0.6829], ["N", 0.9459, 0.7988, 0.7739], ["Sc", 0.7634, 0.308, 0.7774], ["N", 0.7573, 0.9438, 0.7372], ["Ti", 0.9717, 0.3418, 0.8437], ["O", 0.3863, 0.9982, 0.8022], ["O", 0.2219, 0.084, 0.8657], ["O", 0.4403, 0.3676, 0.679], ["Ti", 0.5978, 0.1203, 0.9185], ["Sc", 0.1271, 0.5634, 0.6354], ["Ti", 0.6385, 0.0433, 0.5485], ["O", 0.3235, 0.0384, 0.5539], ["N", 0.3199, 0.5873, 0.7691], ["O", 0.8681, 0.5598, 0.7447], ["Ti", 0.213, 0.2224, 0.8406], ["O", 0.594, 0.7724, 0.6725], ["O", 0.6982, 0.4472, 0.8006], ["N", 0.707, 0.3605, 0.72], ["O", 0.8973, 0.9322, 0.618], ["Sc", 0.1884, 0.6198, 0.7251], ["O", 0.9564, 0.7697, 0.5795], ["Ti", 0.7646, 0.0573, 0.7855], ["O", 0.1779, 0.3978, 0.6218], ["Sc", 0.7821, 0.6961, 0.8854], ["N", 0.5575, 0.581, 0.6277], ["O", 0.9255, 0.2621, 0.5884], ["O", 0.8468, 0.7195, 0.6719], ["O", 0.7447, 0.3245, 0.6381], ["Ti", 0.0736, 0.8902, 0.7479], ["Ti", 0.6582, 0.7817, 0.5453], ["Ti", 0.2506, 0.373, 0.5692], ["O", 0.3958, 0.387, 0.7701], ["Ti", 0.1512, 0.0829, 0.6844], ["O", 0.0166, 0.9741, 0.8897], ["Ti", 0.8765, 0.9855, 0.9178], ["N", 0.3444, 0.7941, 0.6394], ["O", 0.9316, 0.1426, 0.933], ["O", 0.2471, 0.5582, 0.8538], ["N", 0.8675, 0.3523, 0.9599], ["Ti", 0.167, 0.4324, 0.8811], ["O", 0.3812, 0.3244, 0.5929], ["O", 0.7875, 0.0574, 0.5648], ["Ti", 0.1861, 0.6469, 0.8142], ["Sc", 0.308, 0.87, 0.6952], ["Ti", 0.8038, 0.2781, 0.6879], ["N", 0.7417, 0.0695, 0.9034], ["Sc", 0.0864, 0.6604, 0.9069], ["O", 0.8195, 0.1174, 0.6644], ["O", 0.0154, 0.0549, 0.5644], ["O", 0.5587, 0.9073, 0.5579], ["Sc", 0.0773, 0.7432, 0.5354], ["N", 0.8374, 0.159, 0.7435], ["Sc", 0.9065, 0.1013, 0.6106], ["N", 0.1924, 0.6519, 0.5844], ["O", 0.3666, 0.9144, 0.9755], ["N", 0.1604, 0.4945, 0.9324], ["O", 0.4166, 0.708, 0.5509], ["O", 0.7403, 0.5356, 0.8998], ["N", 0.9478, 0.3162, 0.7858], ["O", 0.0877, 0.7377, 0.6494], ["N", 0.6318, 0.669, 0.5048], ["O", 0.7277, 0.5443, 0.6751], ["O", 0.4232, 0.1806, 0.7689], ["O", 0.0657, 0.5443, 0.6941], ["O", 0.7887, 0.6632, 0.8261], ["Ti", 0.4274, 0.8726, 0.9244], ["N", 0.1646, 0.2285, 0.7836], ["Ti", 0.6781, 0.9284, 0.8715], ["Sc", 0.9731, 0.8916, 0.8359], ["Ti", 0.678, 0.6701, 0.6442], ["N", 0.0726, 0.1558, 0.6448], ["N", 0.0965, 0.5667, 0.7777], ["Sc", 0.445, 0.6691, 0.6655], ["Sc", 0.3878, 0.4767, 0.8229], ["N", 0.9044, 0.3297, 0.5053], ["O", 0.096, 0.1316, 0.4835], ["O", 0.6988, 0.7194, 0.751], ["O", 0.2, 0.8771, 0.5688], ["Sc", 0.3863, 0.8767, 0.5485], ["O", 0.5203, 0.4617, 0.5209], ["Sc", 0.4458, 0.3174, 0.8982], ["Ti", 0.5314, 0.3243, 0.5435], ["N", 0.7214, 0.6974, 0.5881], ["O", 0.3964, 0.3421, 0.9597], ["O", 0.6158, 0.062, 0.4958], ["Ti", 0.8404, 0.802, 0.7319], ["Sc", 0.884, 0.6061, 0.5736], ["Sc", 0.938, 0.6257, 0.7958], ["O", 0.8595, 0.9168, 0.9691], ["Ti", 0.9818, 0.1605, 0.7749], ["O", 0.4883, 0.7467, 0.9426], ["O", 0.4833, 0.1636, 0.8744], ["O", 0.1845, 0.957, 0.6509], ["O", 0.5483, 0.9602, 0.9047], ["Sc", 0.3047, 0.2958, 0.6575], ["O", 0.2906, 0.7747, 0.8086], ["Sc", 0.1763, 0.0464, 0.5923], ["Ti", 0.634, 0.7159, 0.8093], ["O", 0.5082, 0.4344, 0.8634], ["Sc", 0.8962, 0.4787, 0.9125], ["N", 0.9422, 0.3554, 0.6897], ["O", 0.9228, 0.6448, 0.9179], ["Sc", 0.0582, 0.4096, 0.7405], ["Ti", 0.2845, 0.2779, 0.7519], ["Ti", 0.4049, 0.7127, 0.7789], ["Ti", 0.7955, 0.2434, 0.9165], ["Sc", 0.0151, 0.2102, 0.5311], ["Ti", 0.3877, 0.1621, 0.5737], ["Sc", 0.603, 0.424, 0.6584], ["N", 0.091, 0.2683, 0.8727], ["O", 0.3202, 0.8632, 0.8871], ["O", 0.1697, 0.7862, 0.7274], ["O", 0.4157, 0.7591, 0.7228], ["N", 0.2263, 0.383, 0.716], ["O", 0.2148, 0.7042, 0.5022], ["Sc", 0.6126, 0.5513, 0.5665], ["Ti", 0.869, 0.0355, 0.7075], ["Sc", 0.5171, 0.1146, 0.8173], ["O", 0.3053, 0.5745, 0.6808], ["Ti", 0.3614, 0.0521, 0.7485], ["O", 0.2815, 0.169, 0.7047], ["Ti", 0.2091, 0.7932, 0.6162], ["O", 0.6693, 0.2725, 0.5256], ["Ti", 0.3869, 0.4738, 0.721], ["N", 0.8358, 0.3336, 0.8725], ["O", 0.2834, 0.4772, 0.5308], ["N", 0.1781, 0.2563, 0.5461], ["Sc", 0.0217, 0.3241, 0.6342], ["N", 0.9554, 0.89, 0.7002], ["O", 0.6676, 0.1821, 0.7985], ["N", 0.5956, 0.1127, 0.9757], ["O", 0.5961, 0.3839, 0.5901], ["N", 0.0177, 0.4815, 0.8618], ["O", 0.9858, 0.6024, 0.5236], ["O", 0.3901, 0.8867, 0.4873], ["O", 0.5395, 0.1398, 0.5769], ["O", 0.5177, 0.6175, 0.8079], ["O", 0.0334, 0.0663, 0.7277], ["Ti", 0.9509, 0.8132, 0.6489], ["N", 0.6427, 0.2799, 0.9133], ["Sc", 0.6749, 0.42, 0.8637], ["O", 0.451, 0.9715, 0.7157], ["O", 0.0996, 0.7691, 0.9488], ["O", 0.1115, 0.9314, 0.8024], ["Sc", 0.2631, 0.9326, 0.8364], ["O", 0.2981, 0.1484, 0.6215], ["O", 0.0001, 0.8823, 0.5111], ["Sc", 0.0932, 0.113, 0.9083], ["O", 0.6489, 0.9864, 0.8211], ["O", 0.1391, 0.122, 0.9676], ["Sc", 0.5808, 0.8503, 0.7272], ["O", 0.5244, 0.543, 0.7149], ["O", 0.7718, 0.4917, 0.5605], ["N", 0.8263, 0.8731, 0.8787], ["O", 0.2276, 0.9823, 0.7335], ["O", 0.0698, 0.7238, 0.8449], ["Sc", 0.6889, 0.5265, 0.7427], ["O", 0.407, 0.243, 0.5214], ["N", 0.3014, 0.343, 0.8589], ["O", 0.5376, 0.8184, 0.7861], ["N", 0.7775, 0.8599, 0.5225], ["O", 0.9674, 0.521, 0.6201], ["Sc", 0.7707, 0.3348, 0.5734], ["O", 0.6336, 0.7744, 0.8632]]}, "definitions": "The barrier for holes is the channel's valence edge less the insulator's, and that for electrons is the insulator's conduction edge less the channel's. By our own rule, the glass's valence edge passes over one filled level for every 20 anions, which in oxides usually puts it 0.2 to 0.7 eV under the highest, and with nitrogen can put it further. Its conduction edge passes over up to as many empty levels that are spread over fewer than ten atoms.", "run_times": ["r²SCAN and HSE06 on the channel's crystal in our DFT code (8 atoms): 118 s on 16 vCPUs (AMD EPYC).", "melt, quench and vibrations of the glass with PET-MAD, 6 runs (106 atoms): 1,530 to 4,937 s each on 4 vCPUs (AMD EPYC).", "r²SCAN relaxation of the glass in our DFT code, 6 runs (106 atoms): 172 to 680 s each on 16 vCPUs (AMD EPYC, Intel Xeon).", "levels of the glass in our DFT code, once with HSE06 and twice with dielectric-dependent PBE0, 6 runs (106 atoms): 257 to 718 s each on 16 vCPUs (AMD EPYC, Intel Xeon).", "melt and quench of the insulator on the channel with PET-MAD, 10 runs (255 atoms): 918 to 1,456 s each on 16 vCPUs (AMD EPYC).", "r²SCAN relaxation of the stack in our DFT code, 10 runs (255 atoms): 336 to 811 s each on 16 vCPUs (AMD EPYC, Intel Xeon)."]}